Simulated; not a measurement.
{"formula": "PbTe0.886S0.114", "space_group": "Fm-3m", "property": "random alloy", "of": {"alloy": "PbTe1-xSx", "x": 0.114}, "method": {"name": "r²SCAN+rVV10 on a special quasirandom cell of 70 atoms, at 0 K and without the entropy of mixing; the gap is HSE06's without spin–orbit coupling, self-consistent on one k-point, plus what a dense mesh adds in the end members, and with degenerate band edges averaged", "program": "The DFT code, and icet 4.0 for the arrangement", "known_error": "In our tests on 56 compounds of Tl, Pb or Bi, HSE06 without spin–orbit coupling missed the measured gap by 0.5 eV on average, and was usually too wide."}, "notes": ["The cell holds only 4 S atoms, so it is a rough stand-in for a random alloy, above all for the bowing.", "The distances are means over each shared site's 6 nearest atoms.", "The formation energy is relative to fcc Pb, trigonal Te and orthorhombic S₈.", "Our list of phases has no other structure of this formula, so none was compared."], "structure": {"cell": {"a": 6.435}, "sites": [["Pb", "4a", 0, 0, 0], [{"Te": 0.886, "S": 0.114}, "4b", 0.5, 0.5, 0.5]], "relaxed_in": "r²SCAN+rVV10", "starting_structure": "one between the relaxed PbTe and PbS, both begun in the structure of PbTe, which is a measured one from the Crystallography Open Database"}, "values": {"band_gap_eV": 1.09, "band_gap_with_spin_orbit_eV": null, "gap_type": "direct", "valence_top_at": "L", "conduction_bottom_at": "L", "bowing_at_this_x_eV": 0.16, "end_members_gaps_in_this_structure_eV": {"PbTe": 1.15, "PbS": 0.8}, "mixing_energy_meV_per_atom": 14.2, "interaction_parameter_eV_per_shared_site": 0.281, "formation_energy_eV_per_atom": -0.496, "density_g_per_cm3": 8.07, "volume_Å3_per_atom": 33.31, "volume_above_vegards_law_percent": 0.3, "mean_nearest_neighbour_distances_Å": {"Pb–Te": 3.24, "Pb–S": 3.07}}, "ground_state": {"method": "r²SCAN+rVV10", "program": "dft", "energy_above_hull_meV_per_atom": 14}, "notes_on_the_results": {"notes": ["The gap with spin–orbit coupling has no value, since the coupling may have inverted r²SCAN+rVV10's bands, whose gap is 0.94 eV without it. Taken as it stands, the coupling's change of −0.77 eV would give 0.32 eV.", "The structure is the supercell's average, in PbTe's symmetry, and the atoms lie up to 0.27 Å from its sites. A learned potential took the relaxation's first steps, and DFT finished it."]}, "run_times": {"this_property": ["r²SCAN+rVV10 single point, 6 runs (2 atoms): from 3 s (6×6×6 k-mesh, spin-polarised) to 8 s (8×8×8 k-mesh) on 4 vCPUs, summing to 31 s.", "r²SCAN+rVV10 relaxation, 3 runs (2 atoms): from 7 s (9×9×9 k-mesh, 4 steps) to 14 s (7×7×7 k-mesh, 5 steps) on 4 vCPUs (Intel Xeon), summing to 31 s.", "r²SCAN+rVV10 relaxation (70 atoms, 2×2×2 k-mesh, 7 steps): 16 min on 16 vCPUs (AMD EPYC).", "r²SCAN+rVV10 single point with band energies, 6 runs (2 atoms): from 2 s (5×5×5 k-mesh, bands at 47 k-points) to 8 s (5×5×5 k-mesh, bands at 13 k-points) on 4 vCPUs, summing to 21 s.", "r²SCAN+rVV10 single point with band energies (70 atoms, 1 k-point, bands at 4 k-points): 2.7 min on 16 vCPUs (AMD EPYC).", "r²SCAN+rVV10+SOC single point with band energies, 4 runs (2 atoms): from 7 s (35 k-points, bands at 2 k-points) to 38 s (5×5×5 k-mesh, with a search for the band edges) on 4 vCPUs (Intel Xeon), summing to 72 s.", "r²SCAN+rVV10+SOC single point with band energies (70 atoms, 1 k-point, bands at 1 k-point): 57 min on 16 vCPUs (Intel Xeon).", "The learned potential PET-MAD, first guess at the structure, which DFT may not use (2 atoms): 9 s on 4 vCPUs (Intel Xeon).", "The learned potential PET-MAD, relaxations of the shaken end members, with the choice of their supercell (70 atoms): 23 s on 4 vCPUs (Intel Xeon).", "HSE06 single point with band energies, 4 runs (2 atoms, bands at 2 k-points): from 5 s to 11 s (both of those: 35 k-points) on 16 vCPUs, summing to 37 s.", "icet and the learned potential PET-MAD, search for a special quasirandom structure, and its relaxation to start DFT from (70 atoms): 27 s on 4 vCPUs (Intel Xeon).", "HSE06 single point with unfolded bands (70 atoms, 1 k-point, bands at 1 k-point): 6.9 min on 32 vCPUs (AMD EPYC).", "Together these used 24 vCPU-hours.", "Of these, the runs added for a random alloy's supercell used 24 vCPU-hours.", "Its runs, timed or not, include those on its pure end members."]}}